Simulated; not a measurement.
{"formula": "Ca2Ni3Al9", "space_group": "C2/c", "property": "electric field gradients and quadrupole couplings", "method": {"name": "r²SCAN", "program": "our DFT code", "known_error": "In our tests on 74 crystals, 83 quadrupole couplings of various elements lay typically 10% from the measured ones, and within 25% four times in five, though small ones can be far off."}, "notes": ["The gradients are for atoms at rest. Vzz is the tensor's principal value of largest size. A coupling is the size of eQVzz/h, for the isotope's tabulated quadrupole moment Q (Stone, IAEA, INDC(NDS)-0833, 2021). A site's number counts its element's sites in the structure's order."], "caution": "Some of these results are doubtful; see the notes after them.", "values": {"sites": {"Ca": {"Vzz_1e21_V_per_m2": -0.13, "asymmetry": 0.76, "isotope": "43Ca", "quadrupole_coupling_size_MHz": 0.125, "highest_NQR_line_MHz": 0.025}, "Ni1": {"Vzz_1e21_V_per_m2": 1.71, "asymmetry": 0.87, "isotope": "61Ni", "quadrupole_coupling_size_MHz": 6.71, "highest_NQR_line_MHz": 3.75}, "Ni2": {"Vzz_1e21_V_per_m2": 1.08, "asymmetry": 0.64, "isotope": "61Ni", "quadrupole_coupling_size_MHz": 4.24, "highest_NQR_line_MHz": 2.26}, "Al1": {"Vzz_1e21_V_per_m2": 1.42, "asymmetry": 0.77, "Vzz_axis": "at 81° to its shortest bond (to Ni)", "isotope": "27Al", "quadrupole_coupling_size_MHz": 5.03, "highest_NQR_line_MHz": 1.38}, "Al2": {"Vzz_1e21_V_per_m2": 1.91, "asymmetry": 0.08, "Vzz_axis": "at 75° to its shortest bond (to Ni)", "isotope": "27Al", "quadrupole_coupling_size_MHz": 6.77, "highest_NQR_line_MHz": 2.03}, "Al3": {"Vzz_1e21_V_per_m2": 3.61, "asymmetry": 0.01, "Vzz_axis": "at 78° to its shortest bond (to Ni)", "isotope": "27Al", "quadrupole_coupling_size_MHz": 12.8, "highest_NQR_line_MHz": 3.84}, "Al4": {"Vzz_1e21_V_per_m2": 1.34, "asymmetry": 0.7, "Vzz_axis": "at 86° to its shortest bond (to Ni)", "isotope": "27Al", "quadrupole_coupling_size_MHz": 4.74, "highest_NQR_line_MHz": 1.32}, "Al5": {"Vzz_1e21_V_per_m2": 1.72, "asymmetry": 0.12, "Vzz_axis": "at 74° to its shortest bond (to Ni)", "isotope": "27Al", "quadrupole_coupling_size_MHz": 6.1, "highest_NQR_line_MHz": 1.82}}}, "structure": {"cell": {"a": 12.883, "b": 7.39, "c": 10.252, "beta": 114.85}, "sites": [["Ca", "8f", 0.1691, 0.0836, 0.2494], ["Ni", "4c", 0.25, 0.25, 0], ["Ni", "8f", 0.0851, 0.2451, 0.5007], ["Al", "4e", 0, 0.3689, 0.25], ["Al", "8f", 0.06, 0.0811, 0.9285], ["Al", "8f", 0.0991, 0.4147, 0.0462], ["Al", "8f", 0.1047, 0.3152, 0.7473], ["Al", "8f", 0.2269, 0.4167, 0.4317]], "relaxed_in": "r²SCAN", "starting_structure": "a calculated one from the Alexandria database"}, "ground_state": {"method": "r²SCAN", "program": "our DFT code", "energy_above_hull_meV_per_atom": 3, "magnetic_order": "none"}, "notes_on_the_results": {"notes": ["By Löwdin's projections, Al2's p orbital along the axis of Vzz holds 0.71 electrons, and the two across it 0.81 each on average; Al3's p orbital along the axis of Vzz holds 0.61 electrons, and the two across it 0.82 each on average; Al5's p orbital along the axis of Vzz holds 0.73 electrons, and the two across it 0.81 each on average. These counts move charge from anions to cations, so they compare only between sites with like neighbours, and to about 0.03 electron. In our tests such counts followed large changes of a gradient, but not always those of about 10%.", "The gradient at Ni1 and Ni2 is less sure than the known error says. In our repeats of gradients over 0.3 × 10²¹ V/m² that passed our other checks, our DFT code's and VASP's sizes differed by over a quarter at 17 of 48 sites of Ni and 12 of 44 of Ir, against 4% of all others.", "At Ca, Ni1 and Ni2, a coarser mesh of k-points may change the gradient by up to a quarter, or by 0.04 × 10²¹ V/m² where it is small.", "Where the asymmetry is near 1, Vzz's sign and axis say little."]}, "run_times": {"this_property": ["Our DFT code, r²SCAN single point with electric field gradients, 2 runs (28 atoms): 16 s (144 k-points) and 21 s (240 k-points) on 16 vCPUs (AMD EPYC).", "Our DFT code, r²SCAN single point (28 atoms, 192 k-points): 31 s on 16 vCPUs (AMD EPYC).", "Together these used 18 vCPU-minutes."]}}